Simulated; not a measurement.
{"formula": "TiNiCu2", "space_group": "F-43m", "property": "plasma frequency and Fermi velocity", "method": {"name": "r²SCAN", "program": "The DFT code and BoltzTraP2 26.3.1", "known_error": "In our tests on 28 metals, its plasma frequencies missed the measured ones by 13% in the median and were mostly too high, most of all in the magnets Fe and FeSn, at 1.7 and 2.6 times the measured."}, "notes": ["BoltzTraP2 interpolated the bands from 145 irreducible k-points. The sums over the Fermi surface are at 300 K, without spin–orbit coupling. The plasma frequency is Drude's, unscreened. All electrons are taken to have one mean free path λ, which isn't calculated. Correlations that make electrons heavier are left out."], "structure": {"cell": {"a": 5.812}, "sites": [["Ti", "4a", 0, 0, 0], ["Ni", "4c", 0.25, 0.25, 0.25], ["Cu", "4b", 0.5, 0.5, 0.5], ["Cu", "4d", 0.75, 0.75, 0.75]], "relaxed_in": "r²SCAN", "starting_structure": "a calculated one from the Open Quantum Materials Database"}, "values": {"plasma_frequency_eV": 4.85, "rms_fermi_velocity_1e5_m_per_s": 3.79, "resistivity_times_mean_free_path_1e-16_ohm_m2": 8.21}, "ground_state": {"method": "r²SCAN", "program": "dft", "energy_above_hull_meV_per_atom": 82, "magnetic_order": "none"}, "notes_on_the_results": {"notes": ["On their own k-mesh, these sums have 0.77 states per eV and atom at the Fermi level."]}, "run_times": {"this_property": ["r²SCAN single point with band energies, 3 runs (4 atoms, 1,024 k-points): from 5 s (bands at 56 k-points) to 18 s (bands at 320 k-points) on 4 vCPUs, summing to 29 s.", "BoltzTraP2, band interpolation and Boltzmann transport, 2 runs (4 atoms, 4 bands): 8 s (145 irreducible k-points) and 9 s (56 irreducible k-points) on 4 vCPUs (AMD EPYC).", "Together these used 3.1 vCPU-minutes."]}}